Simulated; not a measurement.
{"series": "Cu(P(CH3)3)(Cp)* + H* → Cu(P(CH3)3)* + CpH* (CpH is cyclopentadiene, C5H6) (Cp is cyclopentadienyl, C5H5) on θ-CuAl₂(001)", "what_changes": "the layer that covers the face", "about": "These values are gathered from the members' own records, and the series may have further members that aren't given here. A pair of members is compared in the methods that have both. The methods disagree on it if two put it in opposite orders, each by more than any stated margin, and it's otherwise too close to tell if one is within that margin. Signs are counted likewise. A percentage is null where the mean size is within the margin. Agreement between methods doesn't show that they're right.", "quantities": [{"quantity": "the top above the reactants, in eV", "methods_and_checks": ["Plane-wave PAW DFT. rev-vdW-DF2 made the structures and vibrations, from starts that learned potentials proposed, and r²SCAN+rVV10, optB88-vdW and RPBE are single points on those structures. optB88-vdW is close kin to rev-vdW-DF2, so their agreement shows little. RPBE has no dispersion, so it binds large fragments too weakly, to the slab and to each other. A star marks what is adsorbed. Energies are electronic, with no zero-point energy unless they say so. PET-MAD ran with D3 dispersion. A covered cell keeps its whole layer, and no barrier to getting through that is counted. Against 15 barriers of small molecules on Ru, Rh, Ir and NiAl, derived from measurements (three are those of functionals that match molecular beams, one of them RPBE), the mean absolute error was 0.41 eV (46% of the mean size) in rev-vdW-DF2, 0.50 (55%) in r²SCAN+rVV10, 0.35 (39%) in optB88-vdW and 0.16 (18%) in RPBE. On average rev-vdW-DF2 put the 7 from the gas 0.56 eV (77%) too low, the 5 splittings on the surface 0.29 eV (31%) too low and the 3 recombinations 0.28 eV (22%) too high. In rev-vdW-DF2, 29 differences between them of over 0.2 eV (0.87 on average) were 58% off, and 86% had the right sign. So rev-vdW-DF2 missed our pass mark (0.2 eV and 25%, with differences under 50% off and 85% right in sign). RPBE met it. Trends between faces are barely tested. No measured case had a halogen, a precursor or a large ligand, or was on Mo or a silicide. That check is of clean faces. Among spectators only two values were checked, water's binding among O on Ru and CO's barrier to burning among O on Rh (with 0.44 of a layer, against the measured 0.5), and the mean absolute error was 0.18 eV (20% of the mean size) in rev-vdW-DF2, 0.33 (37%) in r²SCAN+rVV10, 0.18 (21%) in optB88-vdW and 0.27 (30%) in RPBE. These are too few for a pass."], "members": [{"member": "none", "note": "On the lowest proposed path DFT couldn't converge this step's saddle, so the barrier is only an estimate, which may be too high or too low.", "r²SCAN+rVV10": 0.09, "optB88-vdW": 0.26, "RPBE": 0.32}, {"member": "H*, 30 in the cell, or 16.4 a nm²", "note": "The reactants are still whole on both sides of this saddle, so it only changes how they're bound. Its own record lists doubts. ", "rev-vdW-DF2": 0.84, "optB88-vdW": 0.82}]}]}